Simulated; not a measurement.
{"formula": "LiScNiSi", "space_group": "F-43m", "property": "effective masses", "method": {"name": "r²SCAN without spin–orbit coupling or phonons, as the bare bands' conductivity masses, averaged over each edge's carriers at 300 K", "program": "The DFT code and BoltzTraP2 26.3.1", "known_error": "We have no test on the edges of a gap that may lie between d levels, whose masses depend strongly on the functional."}, "notes": ["The distance to the next band is the least at one k-point, among the states within 0.1 eV of the edge.", "Coordinates of k are in the reciprocal axes of the conventional cell.", "The remaining notes are on the crystal's structure and ground state.", "In an intermetallic compound, boride, carbide or silicide of a transition metal, the gap in r²SCAN can be too wide as well as too narrow."], "structure": {"cell": {"a": 5.938}, "sites": [["Li", "4a", 0, 0, 0], ["Sc", "4c", 0.25, 0.25, 0.25], ["Ni", "4b", 0.5, 0.5, 0.5], ["Si", "4d", 0.75, 0.75, 0.75]], "relaxed_in": "r²SCAN", "starting_structure": "a calculated one from the Open Quantum Materials Database"}, "values": {"electron_mass_mₑ": 0.94, "electron_density_of_states_mass_mₑ": 3.9, "effective_density_of_conduction_states_at_300_K_per_cm3": 1.9e+20, "conduction_bottom_at": "near k = (0.51, 0, 0)", "distance_to_the_next_conduction_band_eV": 1.45, "hole_mass_mₑ": 0.45, "hole_density_of_states_mass_mₑ": 2.4, "effective_density_of_valence_states_at_300_K_per_cm3": 9.6e+19, "valence_top_at": "near k = (0.27, 0.27, 0)", "distance_to_the_next_valence_band_eV": 0.49}, "ground_state": {"method": "r²SCAN", "program": "dft", "energy_above_hull_meV_per_atom": 26, "magnetic_order": "none"}, "run_times": {"this_property": ["r²SCAN single point with band energies, 7 runs (4 atoms, 432 k-points): from 5 s (bands at 1 k-point) to 11 s (bands at 320 k-points) on 4 vCPUs (Intel Xeon), summing to 53 s.", "BoltzTraP2, band interpolation and Boltzmann transport (4 atoms, 4 bands, 701 irreducible k-points): 41 s on 4 vCPUs (Intel Xeon).", "Together these used 6.3 vCPU-minutes."]}}